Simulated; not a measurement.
{"property": "binding of a point defect to a dislocation", "host": "BP", "host_structure": "zinc-blende", "dislocation": "30° Shockley partial", "burgers_vector": "1/6⟨112⟩, 1.85 Å long", "line": "⟨110⟩", "glide_plane": "{111}", "core": "B core", "form": "glide set, with its core atoms paired along the line", "defect": "Si in place of P", "series": ["Substitutes for P, and its vacancy, at the 30° Shockley partial (B core) in BP, by defect", "Si in place of P at the dislocations of BP, by dislocation"], "definition": "The defect's energy in the perfect crystal less that at its best place found at the core, each over the same cell without it, so that a positive value means attraction. The defect is defined by the atoms added and removed, and may take any shape. The main value has the Fermi level at the middle of each method's own gap, and on each side the charge that HSE06 makes stable there, among those found. The cores' own bands keep their filling.", "cell": "A periodic cell of 576 atoms, 12.8 Å long along the line, has two straight dislocations of opposite sign, joined by a ribbon of intrinsic stacking fault. Each lies 15 Å from the nearest other, and the cell was strained to cancel its mean stress, except along the line. The two cores are chemically unlike, and can carry opposite charges, which shifts each one's electrostatic potential. One dislocation takes the defect.", "method": "Plane-wave PAW DFT in our DFT code, at 0 K, with no vibrations or spin–orbit coupling. Every run has a cutoff of 330 eV (the middle of its fade, and below the program's default for many elements) and Gaussian smearing of 0.01 eV. r²SCAN relaxed the structures, at its own lattice. The values in HSE06 and a dielectric-dependent r²SCAN hybrid (11.4% exact exchange, which is 1/ε∞ in r²SCAN) are single points on those. Each supercell's energy follows our DFT code's search for lower electronic states, magnetic ones included. The reference is a perfect supercell of 576 atoms with the same length along the line. Forces are under 0.02 eV/Å, at the k-point (¼, ¼, ¼). Charged cells have Kumagai and Oba's correction, with r²SCAN's static permittivity (a mean of 8.8), and the two cells are aligned by the potential at the atoms farthest from the cores. A charge counts only where our own test finds its carriers bound to the defect, and not spread through the cell or along a core. A carrier that only a hybrid's own relaxation would trap is missed.", "search": "At the core the learned potential PET-MAD made 68 relaxations, from unlike sites and from random leaps. At each charge of the main search another learned potential relaxed 48 starts. DFT relaxed 20 structures: the lowest of those and some sites picked for their strain or bonding, and at other charges its own lowest and some with a bond opened. The perfect crystal was searched likewise, with 3 in DFT.", "known_errors": "This kind of calculation missed its small check against measurements. In Si, r²SCAN binds neutral O 44% and neutral B 90% more strongly than measured, and neutral Au 53% more weakly, though measurements average over sites. A weaker check of sites, mostly against images of nitride alloys, passed with 9 of 10: in eight cases in GaN, AlN and diamond (four from one experiment) r²SCAN puts the solute on the observed side of the core, as its size alone would, and in GaN it picks the dislocation that gathers more Al, but not the one that gathers more Mg. Binding energies in other hosts, and the charge levels, are unchecked. In 15 repeats, a cell with 1.8 times the atoms changed r²SCAN's binding by 0.025 eV (3%) on average, and by up to 0.08 eV (20%) for a charged dopant in GaAs. In 5, a longer line changed it by 0.016 eV (1%) on average. In 29 random cases, two searches from different seeds, one twice as wide and neither with exchanges of atoms, gave main values within 0.05 eV in 25. For a vacancy and an interstitial in SiC they differed by 0.6 and 0.7 eV (19 and 66%). In 6 cases the energy at some charge differed by over 0.1 eV, so the other charges and the levels are less sure. On 67 bindings in 14 semiconductors, r²SCAN in VASP differed by 0.024 eV (2%) on average, and at most by 0.18 eV (43%), for Cu in InP. That leaves out five in which VASP ended in another spin state, and those in which it gave no value. In 58 tests of r²SCAN, PBEsol and RPBE on small cells, these settings gave forces within 0.5% of those at 600 eV with the default cores.", "doubts": ["A charged defect's binding here includes the electrostatic potential of a charged line, which depends on the distance to the other core, and in a real crystal on its screening."], "charge": {"at_the_core": -1, "in_the_perfect_crystal": -1}, "binding_energy_eV": {"r²SCAN": 0.04, "HSE06": 0.04, "dielectric-dependent r²SCAN hybrid": 0.04}, "agreement": "All find attraction. They span 0.00 eV, or 0% of their mean size.", "by_charge": {"+3": {"r²SCAN at the core": "leaves holes in a band", "r²SCAN in the perfect crystal": "not calculated"}, "+1": {"r²SCAN at the core": "4 B at 2.03–2.09 Å, 0.0 μB", "r²SCAN in the perfect crystal": "leaves holes in a band"}, "0": {"r²SCAN at the core": "4 B at 2.01–2.09 Å, 1.0 μB", "r²SCAN in the perfect crystal": "leaves holes in a band"}, "−1": {"r²SCAN at the core": "4 B at 1.97–2.10 Å, 0.0 μB", "r²SCAN in the perfect crystal": "4 B at 2.01 Å, 0.0 μB", "binding_eV": {"r²SCAN": 0.04, "HSE06": 0.04}}}, "charge_levels": {"about": "Transitions between the charges that count, in eV above the perfect crystal's valence edge, so with no shallow, hydrogen-like ones. HSE06 has only the charges that r²SCAN makes stable, or nearly so, in or near its gap, at the core or in the crystal. The core's are given only within the window in which the clean core stays neutral, as judged by the clean array's bands and by opening a bond to trap two carriers.", "r²SCAN": {"crystal's_gap": 1.42, "in_the_perfect_crystal": "none found", "window": [0.15, 1.15], "at_the_core": {"0/−1": 0.26}, "binding_eV_with_the_Fermi_level_at_the_window's_ends": [0.15, 0.04]}, "HSE06": {"crystal's_gap": 1.96, "in_the_perfect_crystal": "none found", "window": [0.16, 1.69], "at_the_core": {"+1/0": 0.2, "0/−1": 0.35}, "binding_eV_with_the_Fermi_level_at_the_window's_ends": [0.27, 0.04]}}, "by_place": {"about": "r²SCAN's binding at each unlike place that it relaxed, with the charge −1 there and in the perfect crystal.", "columns": ["x from the core's middle (Å)", "y", "the clean site's volume (% over the crystal's)", "nearest atoms", "binding (eV)"], "rows": [[-0.4, -2.8, 7.2, "4 B at 1.97–2.10 Å", 0.04], [-0.4, -2.8, 5.3, "4 B at 1.97–2.10 Å", 0.02], [6.6, 7.7, 0.0, "4 B at 2.00–2.01 Å", -0.02, "between the dislocations"], [1.7, -0.2, 11.2, "4 B at 2.03–2.05 Å", -0.18], [-0.8, 5.1, -3.7, "4 B at 1.94–2.00 Å", -0.4], [-1.6, -0.2, -0.5, "4 B at 1.95–2.03 Å", -0.5]]}, "structures_in_r²SCAN": {"about": "Of the main states. Atoms are given in Å from the guest, with z along the line, and at the core y normal to {111}. The crystal's nearest neighbours are 1.96 Å apart. A Löwdin charge depends on its basis, and suits only a comparison of the two places.", "clean_core": {"period_ang": 6.42, "in_6.42_ang_of_line": {"rings_of_3_4_5_or_7_atoms": {"5": 3}, "atoms_without_their_four_usual_neighbours": {"B bonded to 1 B and 3 P": 2}}, "shortest_and_longest_bonds_ang": {"B–P": [1.9, 2.07], "B–B": [1.89, 1.89]}, "least_and_greatest_bond_angle_deg": [88, 128]}, "at_the_core": {"ang_from_the_core's_middle": 2.8, "side": "away from the extra half-plane (stretched)", "clean_site's_Voronoi_volume_percent_over_the_crystal's": 7.2, "clean_site's_neighbours": {"B": 4}, "electron's_potential_energy_at_the_clean_site_over_the_far_atoms'_eV": 0.1, "nearest_atoms": "4 B at 1.97–2.10 Å", "ang_off_its_site": 0.01, "host_atoms_that_moved_over_0.3_bonds": 0, "Lowdin_charge_e": 0.56, "moment_added_to_the_cell_muB": 0.0, "charge_correction_eV": 0.1, "atoms": ["Si 0.00 0.00 0.00", "B -1.03 0.63 1.56", "B -0.01 -2.05 0.05", "B 1.95 0.61 0.34", "B -1.01 0.65 -1.72", "P -1.22 2.57 1.28", "P 2.85 -0.08 -1.26", "P 0.00 -0.01 3.20", "P 0.00 -0.01 -3.21", "P -2.86 -0.07 1.47", "P 0.93 -2.70 -1.50", "P -1.87 -2.70 -0.04", "P 0.93 -2.71 1.69", "P -2.85 -0.06 -1.76", "P 2.08 2.57 0.70", "P 2.87 -0.09 1.92", "P -1.13 2.58 -2.06", "B 1.93 0.58 -2.89"]}, "in_the_perfect_crystal": {"nearest_atoms": "4 B at 2.01 Å", "ang_off_its_site": 0.0, "host_atoms_that_moved_over_0.3_bonds": 0, "Lowdin_charge_e": 0.6, "moment_added_to_the_cell_muB": 0.0, "charge_correction_eV": 0.1, "atoms": ["Si 0.00 0.00 0.00", "B -0.95 0.67 1.64", "B -0.95 0.67 -1.64", "B 0.00 -2.01 0.00", "B 1.89 0.67 0.00", "P -0.01 0.01 -3.21", "P -0.01 0.01 3.21", "P -1.84 -2.63 0.00", "P -2.77 0.01 -1.61", "P -2.77 0.01 1.61", "P -0.93 2.61 1.61", "P -0.93 2.61 -1.61", "P 1.86 2.61 0.00", "P 0.92 -2.63 1.59", "P 2.78 0.01 1.59", "P 0.92 -2.63 -1.60", "P 2.78 0.01 -1.60"]}}, "run_times": ["r²SCAN relaxation of the host alone in the dipole's cell, with a search for lower electronic states, in our DFT code (576 atoms): 23 s on one H100.", "a search of a defect's sites and shapes, with the learned potential PET-MAD, 2 runs (576 atoms): 314 to 385 s each on 16 vCPUs (AMD EPYC 9755).", "r²SCAN relaxation of the defect in the dipole's cell, with a search for lower electronic states, in our DFT code, 20 runs (576 atoms): 20 to 41 s each on one H100.", "relaxations with a learned potential, and not DFT, 7 runs (576 atoms): 5 to 11 s each on one shared H100.", "HSE06 single point of the defect in the dipole's cell, with a search for lower electronic states, in our DFT code, 3 runs (576 atoms): 33 to 90 s each on one H100.", "HSE06 single point of the host alone in the dipole's cell, with a search for lower electronic states, in our DFT code (576 atoms): 33 s on one H100.", "r²SCAN relaxation of carriers that the clean core traps, in the dipole's cell, with a search for lower electronic states, in our DFT code, 2 runs (576 atoms): 23 to 29 s each on one H100.", "dielectric-dependent r²SCAN hybrid single point of the defect in the dipole's cell, with a search for lower electronic states, in our DFT code (576 atoms): 45 s on one H100.", "dielectric-dependent r²SCAN hybrid single point of the host alone in the dipole's cell, with a search for lower electronic states, in our DFT code (576 atoms): 44 s on one H100.", "r²SCAN relaxation of the host alone in the perfect supercell, with a search for lower electronic states, in our DFT code (576 atoms): 20 s on one H100.", "r²SCAN relaxation of the defect in the perfect supercell, with a search for lower electronic states, in our DFT code, 3 runs (576 atoms): 22 to 32 s each on one H100.", "HSE06 single point of the defect in the perfect supercell, with a search for lower electronic states, in our DFT code (576 atoms): 35 s on one H100.", "HSE06 single point of the host alone in the perfect supercell, with a search for lower electronic states, in our DFT code (576 atoms): 32 s on one H100.", "dielectric-dependent r²SCAN hybrid single point of the defect in the perfect supercell, with a search for lower electronic states, in our DFT code (576 atoms): 43 s on one H100.", "dielectric-dependent r²SCAN hybrid single point of the host alone in the perfect supercell, with a search for lower electronic states, in our DFT code (576 atoms): 41 s on one H100."]}